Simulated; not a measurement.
{"formula": "PuPdPb", "space_group": "P6_3/mmc", "property": "relaxed structure and formation energy", "method": {"name": "r²SCAN", "program": "dft", "known_error": "On compounds of Pa to Cm in our tests, with or without rVV10, it missed over 50 measured formation enthalpies by 0.07 to 0.08 eV per atom and 147 volumes by 2.2% on average."}, "notes": ["A learned potential took the relaxation's first steps, and DFT finished it. No distortion of lower symmetry was looked for, except any that an order of spins or orbitals brings, so the crystal may be unstable against one.", "The values with spin–orbit coupling rest on a further run, with no atom moved and the spins started along c. All the others leave it out. With Pa to Cm we haven't tested the coupling's effect on the formation energy against measurement, and it can differ much between functionals and between programs.", "The hull is built from a list of measured and predicted phases of these elements, in the same method. Most of those were relaxed by a learned potential and then loosely by DFT, which in a few left the potential's cell as it was.", "In our tests the cohesive energies of 22 transition metals missed by 0.4 eV per atom on average, and a compound carries its elements' errors in proportion.", "In our tests the cohesive energies of Th to Cm missed by up to 1 eV per atom.", "Without spin–orbit coupling, which lowers free atoms of Tl, Pb, Bi and Po, the cohesive energy is too high.", "The density takes Pu's mass number as 244.", "The states at the Fermi level are averaged over about 0.1 eV.", "Our list of phases has no other structure of this formula, so none was compared.", "A partly filled 5f shell has several states in r²SCAN, and a calculation can end in one that is up to 0.1 eV per atom above the lowest, with another gap and another ranking of the magnetic orders. In our tests, r²SCAN's volumes for metals with moments on plutonium ran from 6% too small to 10% too large.", "The moments on plutonium are the spins alone, without the orbital moment, which opposes the spin and is usually as large or larger. The real moments on plutonium, and their order, may be quite different, and in many such metals they vanish. With five 5f electrons plutonium's real moment is about 1 μB at most, and with six it is zero, so a larger spin here doesn't mean a larger real moment.", "Plutonium has no stable isotope, so this crystal is radioactive.", "DFT can miss strong correlation in the 5f bands of plutonium, so the real states at the Fermi level may be quite different.", "r²SCAN can give a metal moments that are too large, or that the real one lacks, and can choose the wrong order."], "caution": "Some of these results are doubtful; see the notes after them.", "values": {"formation_energy_eV_per_atom": -0.573, "energy_above_hull_meV_per_atom": 3, "cohesive_energy_eV_per_atom": 3.96, "band_gap_eV": 0.0, "states_at_fermi_level_per_eV_per_atom": 0.64, "unenhanced_sommerfeld_coefficient_mJ_per_K2_per_mol_of_atoms": 1.52, "density_g_per_cm3": 13.72, "volume_Å3_per_atom": 22.5, "magnetic_order": "antiferromagnetic", "kind_of_order_is_decided_in_this_method": true, "net_moment_μB_per_formula_unit": 0.0, "formation_energy_with_spin_orbit_eV_per_atom": -0.555, "band_gap_with_spin_orbit_eV": 0.0, "states_at_fermi_level_with_spin_orbit_per_eV_per_atom": 0.74, "dimensions_of_bonding": 3, "is_polar": false, "nearest_neighbours_Å": {"Pd–Pb": 2.89, "Pu–Pu": 3.1}, "neighbours": {"Pu": "2 Pu at 3.10 Å, 6 Pd at 3.28 Å and 6 Pb at 3.28 Å", "Pd": "5 Pb (3 at 2.89 and 2 at 3.10 Å) and 6 Pu at 3.28 Å", "Pb": "5 Pd (3 at 2.89 and 2 at 3.10 Å) and 6 Pu at 3.28 Å"}, "lowest_mixture_of_other_formulas": [{"formula": "Pu2Pd2Pb", "space_group": "P4/mbm", "share_of_atoms": 0.556, "formation_energy_eV_per_atom": -0.656, "structure_is_by_analogy": true}, {"formula": "PuPb3", "space_group": "Pm-3m", "share_of_atoms": 0.296, "formation_energy_eV_per_atom": -0.356}, {"formula": "PuPd3", "space_group": "Pm-3m", "share_of_atoms": 0.148, "formation_energy_eV_per_atom": -0.711}], "energy_above_that_mixture_meV_per_atom": 3}, "structure": {"cell": {"a": 5.014, "c": 6.202}, "sites": [["Pu", "2a", 0, 0, 0], ["Pd", "2c", "1/3", "2/3", 0.25], ["Pb", "2d", "1/3", "2/3", 0.75]], "relaxed_in": "r²SCAN", "before_relaxation": {"source": "a calculated one from the Alexandria database", "space_group": "P6_3/mmc", "cell": {"a": 5.049, "c": 6.033}, "sites": [["Pu", "2a", 0, 0, 0], ["Pd", "2c", "1/3", "2/3", 0.25], ["Pb", "2d", "1/3", "2/3", 0.75]]}}, "notes_on_the_results": {"notes": ["The formation energy is relative to distorted δ-Pu (not its usual form, antiferromagnetic in r²SCAN, unlike the real metal), fcc Pd (ferromagnetic in r²SCAN, unlike the real metal; the moments lower that metal by about 10 meV per Pd atom) and fcc Pb.", "In its magnetic order, a distortion strains the crystal by up to 0.6%, which is averaged out in the structure that is given."]}, "run_times": {"relaxation_and_ground_state": ["The learned potential PET-OMat, first guess at the structure, which DFT may not use (6 atoms): 6 s on 4 vCPUs (AMD EPYC).", "r²SCAN single point, 6 runs (spin-polarised): from 23 s (6 atoms, 100 k-points) to 1.8 min (12 atoms, 256 k-points, light settings) on 4 vCPUs (Intel Xeon), summing to 6.2 min.", "r²SCAN single point, 6 runs (spin-polarised): from 33 s (12 atoms, 224 k-points, light settings) to 2.1 min (24 atoms, 112 k-points, light settings) on 16 vCPUs (Intel Xeon), summing to 8.0 min.", "r²SCAN relaxation, 5 runs (spin-polarised): from 44 s (6 atoms, 384 k-points, 5 steps) to 4.5 min (12 atoms, 150 k-points, 10 steps) on 16 vCPUs (Intel Xeon), summing to 10 min.", "r²SCAN single point with band energies (12 atoms, 400 k-points, bands at 180 k-points, spin-polarised): 2.6 min on 16 vCPUs (Intel Xeon).", "r²SCAN single point with density of states (12 atoms, 90 k-points, 720-point k-mesh for the density of states, spin-polarised): 2.6 min on 16 vCPUs (Intel Xeon).", "r²SCAN+SOC single point with density of states (12 atoms, 90 k-points, 720-point k-mesh for the density of states): 13 min on 16 vCPUs (Intel Xeon).", "Together these used 10 vCPU-hours."]}}